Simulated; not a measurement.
{"formula": "ZnAs", "space_group": "Pbca", "property": "the gap in a hybrid made for molecules, with unscreened exchange at long range", "method": {"name": "a long-range corrected hybrid, starting from the crystal as relaxed in r²SCAN", "program": "dft", "settings": {"hybrid": "LC-wPBE"}, "run_in": "LC-ωPBE", "as_run": ["The DFT code calculated the crystal as relaxed in r²SCAN, with no atom moved, in LC-ωPBE, which has no exact exchange at short range and 100% at long range, on PBE."], "in_general": "CAM-B3LYP (Yanai et al., 2004) and LC-ωPBE (Vydrov and Scuseria, 2006) lack a crystal's screening. Spin–orbit coupling and zero-point motion are left out. Allowing for those, in our tests CAM-B3LYP's gaps were 1 to 3 eV too wide in semiconductors and main-group oxides, and LC-ωPBE's 4 to 5, reaching 5 and 7 with partly filled d shells. CAM-B3LYP was within about 1 eV in alkali halides and alkaline-earth fluorides. The DFT code gives the levels and the moments. Our own scripts find the band edges, taking levels between the k-mesh's points from a like hybrid of shorter range."}, "notes": ["The DFT code calculated the crystal as relaxed in r²SCAN, with no atom moved, in LC-ωPBE, which has no exact exchange at short range and 100% at long range, on PBE."], "values": {"band_gap_by_LC-ωPBE_in_eV": 4.91}, "structure": {"cell": {"a": 5.676, "b": 7.24, "c": 7.563}, "sites": [["Zn", "8c", 0.0361, 0.1149, 0.1333], ["As", "8c", 0.1367, 0.5738, 0.8991]], "relaxed_in": "r²SCAN", "starting_structure": "a measured one from the Crystallography Open Database"}, "notes_on_the_results": {"notes": ["Band gap (LC-ωPBE): 4.91 eV, indirect, from a point near k = (0.45, 0, 0) to a point near k = (0.28, 0.24, 0.12). At their nearest, the two edges' k-points lie 0.30 Å⁻¹ apart. The least direct gap is 5.51 eV, at a point near k = (0.34, 0.13, 0). r²SCAN's own gap is 0.62 eV, and its least direct gap is 1.03 eV. Here k is in the reciprocal axes of the conventional cell."]}, "run_times": {"this_calculation": ["LC-ωPBE single point (16 atoms, 54 k-points): 96 s on 16 vCPUs (AMD EPYC).", "The DFT code, double-range-separated hybrid single point with band energies (16 atoms, 54 k-points, bands at 8 k-points): 6.1 min on 16 vCPUs (AMD EPYC).", "Together these used 2.1 vCPU-hours."]}}